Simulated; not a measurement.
{"formula": "SiC", "space_group": "P6_3mc", "property": "point defect", "of": {"defect": "interstitial C"}, "method": {"name": "r²SCAN supercell at one k-point, searched from several starting structures in PBEsol, corrected for its size, and set against HSE06's band edges, with the energies of the states that are stable or nearly so from a larger supercell of 184 atoms", "program": "VASP 6.6.1, with our DFT code for the band edges and the permittivity, and pydefect 0.10.1 for the correction", "known_error": "This sort of defect wasn't checked systematically, but donors' levels deeper than 0.1 eV were 0.4 eV from measured ones on average, and anion vacancies' 0.6 eV; formation energies were 0.5 eV off for Schottky and Frenkel pairs, nearly all in halides, and a like calculation of neutral oxygen vacancies was 0.8 eV off; those tests had no larger supercell."}, "notes": ["Charges from +4 to −2 were calculated, in a supercell of 96 atoms whose images lie 10.1 Å apart. There, at one mean-value k-point, away from Γ, VASP relaxed 43 defect structures with PBEsol, and then, with r²SCAN, the best at each charge that the defect held. A relaxation stops, often at its first step in the second functional, once it is predicted to gain under 4 meV more in the first or 8 meV in the second, and that gain is counted. One that runs out of steps may have up to 50 meV left. The size correction (after Kumagai and Oba) uses a static permittivity of 9.8 to 10.4 by axis.", "The remaining notes are on the crystal's structure and ground state.", "A crystal with this formula and space group has been made, but this one began from another, predicted structure, and needn't have the same arrangement of atoms.", "The gap in r²SCAN is typically 20 to 30% too narrow, by our tests."], "caution": "Some of these results are doubtful; see the notes after them.", "structure": {"cell": {"a": 3.078, "c": 10.076}, "sites": [["Si", "2a", 0, 0, 0], ["Si", "2b", "1/3", "2/3", 0.2501], ["C", "2a", 0, 0, 0.1874], ["C", "2b", "1/3", "2/3", 0.4381]], "relaxed_in": "r²SCAN", "starting_structure": "a calculated one from the Alexandria database"}, "values": {"host_band_gap_eV": 3.14, "stable_charges": [2, 1, 0, -1, -2], "transition_levels": [{"charges": "+2/+1", "above_valence_band_eV": 1.11, "below_conduction_band_eV": 2.04}, {"charges": "+1/0", "above_valence_band_eV": 1.6, "below_conduction_band_eV": 1.55}, {"charges": "0/-1", "above_valence_band_eV": 2.76, "below_conduction_band_eV": 0.38}, {"charges": "-1/-2", "above_valence_band_eV": 2.84, "below_conduction_band_eV": 0.3}], "formation_energy_with_fermi_level_at_valence_band_top_eV": {"+2": 3.73, "+1": 4.83, "0": 6.43, "-1": 9.19, "-2": 12.03}, "formation_energy_with_fermi_level_in_mid_gap_eV": 6.4, "growth_for_these_energies": {"favours_the_defect": "most", "chemical_potentials_from_elements_at_0_K_eV": {"C": 0.0}, "in_equilibrium_with": ["elemental C"]}, "opposite_growth": {"chemical_potentials_from_elements_at_0_K_eV": {"C": -0.6}, "in_equilibrium_with": ["elemental Si"], "adds_to_formation_energy_eV": 0.6}, "unpaired_electrons": {"+2": 0, "+1": 1, "0": 2, "-1": 1, "-2": 0}, "capture_of_a_carrier": {"charge_before": 0, "captures": "hole", "zero_phonon_line_eV": 1.6, "relaxation_energy_eV": 0.47, "mean_phonon_energy_meV": 110, "huang_rhys_factor": 4.3, "classical_barrier_to_nonradiative_capture_eV": 0.67, "emission_peak_if_radiative_eV": 1.12, "emission_width_at_300_K_eV": 0.54}}, "ground_state": {"method": "r²SCAN", "program": "our DFT code", "energy_above_hull_meV_per_atom": 0, "magnetic_order": "none"}, "notes_on_the_results": {"notes": ["Aligned by the mean electrostatic potential, HSE06's valence-band top lies 0.49 eV below r²SCAN's, and its conduction-band bottom 0.04 eV above r²SCAN's, whose gap is 2.61 eV with the supercell's settings. Unless it is said below, a deep level stays put while those edges move, so its depth changes by that edge's shift.", "With r²SCAN, VASP also relaxed the states that are stable or nearly so in a larger supercell, of 184 atoms whose images lie 13.0 Å apart, and corrected them likewise. That changed their energies by −0.05 eV at +2, −0.01 eV at +1, −0.01 eV at 0, +0.02 eV at −1 and +0.01 eV at −2. The results include those changes, while the structures, the relaxation that follows a capture and any other state's energy are the first cell's. Counting from the valence-band top, the first cell alone gave (+2/+1) at 1.06 eV; (+1/0) at 1.60 eV; (0/−1) at 2.73 eV; (−1/−2) at 2.85 eV.", "At a charge of +2, it has 1 C at 1.28 Å. At a charge of +1, with one unpaired electron and 51% of the atoms' spin on one C, it has 1 C at 1.32 Å. At a charge of 0, with two unpaired electrons and 68% of the atoms' spin on two C, it has 1 C at 1.36 Å. At a charge of −1, with one unpaired electron and 50% of the atoms' spin on one C, it has 1 C at 1.42 Å and 1 Si at 1.72 Å. At a charge of −2, it has 1 C at 1.47 Å and 1 Si at 1.69 Å.", "At a charge of 0 the defect can capture a hole from the valence-band top, which frees 1.60 eV. The atoms then move, by 0.9 amu^½ Å in mass-weighted distance, and give 0.47 eV to phonons, so the emission peaks at 1.12 eV. Of that relaxation, 0.10 eV is the correction for the cell's size, mostly for the ions' polarisation beyond it. The motion and its forces are only those within the cell. By the forces that set off that motion, the phonons' mean energy is 110 meV, and so the Huang–Rhys factor is 4.3. That makes the band 0.54 eV wide at half its height in the cold, and 0.54 eV at 300 K. The two states' parabolas cross 0.67 eV up, which is the classical barrier to capture without light. Any error in HSE06's gap passes into these energies. Stiff modes rule the phonons' mean energy, so the Huang–Rhys factor is a lower bound. In our tests in GaN, this method's emission peaks were 0.15 to 0.9 eV too low.", "With the Fermi level at the valence-band top, the formation energy is 5.43 eV at a charge of +4 and 5.31 eV at +3. By these runs those charges are never stable, and in a larger cell the defect may not keep them.", "The charge −1 is stable by only 0.04 eV, which is within this method's error, so it may not be stable at all. Each charge's spin was chosen in PBEsol, at a k-point that splits degenerate levels, so a higher one may be the true one. Only its likeliest places were calculated, so a lower one may have been missed. Only the nearest neighbours are listed, so longer bonds may be left out. HSE06 often makes so wide a gap too narrow, by a few tenths of an eV or, in the widest, by over 2 eV, so levels may lie further from one edge or both than is given, and one just inside the true gap may be missed. The edges' error also passes into the formation energies of charged states, and of those with a shallow or localised carrier.", "The remaining notes are on the crystal's structure and ground state.", "Another structure of this formula is level with the crystal within the error of its estimate. The estimate rests on a stored DFT result in VASP's r²SCAN, shifted by a fit to the scale of our DFT code's r²SCAN. Only the shift depends on a structure that a learned potential relaxed."]}, "run_times": {"this_property": ["Our DFT code, r²SCAN single point (8 atoms, 192 k-points): 10 s on 4 vCPUs (Intel Xeon).", "Our DFT code, HSE06 single point with band energies (8 atoms, 192 k-points, bands at 2 k-points): 10 s on 16 vCPUs (Intel Xeon).", "Our DFT code, r²SCAN single point with band energies (8 atoms, 300 k-points, bands at 4 k-points): 7 s on 4 vCPUs (Intel Xeon).", "Our DFT code, r²SCAN DFPT Γ-point phonons, permittivity and Born charges with their ground state (8 atoms, 192 k-points, 192-point k-mesh for the density and further k-points of its own for the field's response): 13 s on 16 vCPUs (Intel Xeon).", "pydefect, finite-size charge corrections, 45 runs: 1 to 4 s each on 4 vCPUs, summing to 1.9 min.", "Its runs, timed or not, include those on the perfect crystal, and any on an element, but not those behind its hull of competing phases."]}}